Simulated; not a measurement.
{"formula": "Ba3La7Cr7Ti3O30", "space_group": "P1", "property": "magnetic ground state among collinear orders", "method": {"name": "r²SCAN+U (U = 1 eV on Cr and 1.4 eV on Ti)", "program": "dft", "known_error": "On oxides and halides with a U in our tests, it told rightly whether a magnet has a net moment or is an antiferromagnet in 158 of 184, missed measured ordered moments by 0.3 μB on average, and gave an order to 10 of 11 that really have none. Its competing phases and elements may have used any of our builds. Put on one zero, their energies agreed within 0.13 meV per atom in nine of ten, but about one magnetic run in fifty ended in another state."}, "notes": ["The moments are spins alone, and a site's is that within a sphere whose radius is about 0.4 of its atom's shortest bond.", "A label such as Cr1 counts that element's sites, in the structure's order.", "In our tests on oxides, the gap in r²SCAN with a U missed measured ones by 0.5 eV on average, and was about as often too wide as too narrow."], "caution": "Some of these results are doubtful; see the notes after them.", "structure": {"cell": {"a": 5.586, "b": 7.822, "c": 14.61, "alpha": 105.46, "beta": 101.07, "gamma": 90}, "sites": [["Ba", "1a", 0, 0, 0], ["Ba", "1a", -0.0004, 0.5037, 0.9982], ["Ba", "1a", 0.3908, 0.4011, 0.7917], ["La", "1a", 0.2073, 0.7012, 0.3992], ["La", "1a", 0.1917, 0.199, 0.3948], ["La", "1a", 0.3932, 0.895, 0.7951], ["La", "1a", 0.5975, 0.0991, 0.2], ["La", "1a", 0.6023, 0.6045, 0.2025], ["La", "1a", 0.7961, 0.7981, 0.5982], ["La", "1a", 0.7993, 0.3007, 0.5902], ["Cr", "1a", 0.0981, 0.3528, 0.2003], ["Cr", "1a", 0.0984, 0.851, 0.2004], ["Cr", "1a", 0.2958, 0.0477, 0.5939], ["Cr", "1a", 0.2961, 0.5496, 0.5943], ["Cr", "1a", 0.6991, 0.4504, 0.3966], ["Cr", "1a", 0.6996, 0.9501, 0.3977], ["Cr", "1a", 0.8933, 0.6508, 0.794], ["Ti", "1a", 0.4983, 0.7506, 0.9973], ["Ti", "1a", 0.5006, 0.2524, 0.0007], ["Ti", "1a", 0.8939, 0.15, 0.7938], ["O", "1a", 0.0075, 0.4589, 0.4902], ["O", "1a", 0.0669, 0.575, 0.6852], ["O", "1a", 0.0393, 0.6051, 0.2069], ["O", "1a", 0.0719, 0.1139, 0.6879], ["O", "1a", 0.1641, 0.1046, 0.2055], ["O", "1a", 0.1979, 0.2014, 0.8944], ["O", "1a", 0.205, 0.698, 0.8951], ["O", "1a", 0.229, 0.7977, 0.5917], ["O", "1a", 0.3142, 0.7831, 0.1033], ["O", "1a", 0.3652, 0.2968, 0.5908], ["O", "1a", 0.3154, 0.3239, 0.1034], ["O", "1a", 0.3921, 0.4392, 0.3017], ["O", "1a", 0.3963, 0.8657, 0.3006], ["O", "1a", 0.5083, -0.0376, 0.4996], ["O", "1a", 0.4787, 1.0044, 1.003], ["O", "1a", 0.5202, 0.5004, -0.0012], ["O", "1a", 0.5137, 0.5391, 0.5007], ["O", "1a", 0.585, 0.6404, 0.699], ["O", "1a", 0.5888, 0.0623, 0.6985], ["O", "1a", 0.6289, 0.2008, 0.3983], ["O", "1a", 0.6874, 0.1761, 0.8936], ["O", "1a", 0.689, 0.7218, 0.8961], ["O", "1a", 0.7694, 0.6988, 0.3943], ["O", "1a", 0.7886, 0.8178, 0.1019], ["O", "1a", 0.7912, 0.2869, 0.0996], ["O", "1a", 0.8844, 0.3596, 0.2936], ["O", "1a", 0.8654, 0.3921, 0.7901], ["O", "1a", 0.9427, 0.8969, 0.7884], ["O", "1a", 0.89, 0.9379, 0.2961], ["O", "1a", 1.0041, 0.0377, 0.4927]], "relaxed_in": "r²SCAN+U (U = 1 eV on Cr and 1.4 eV on Ti)", "starting_structure": "a calculated one from the Materials Project"}, "values": {"magnetic_order": "ferrimagnetic", "kind_of_order_is_decided_in_this_method": false, "net_moment_μB_per_formula_unit": 3.0, "magnetisation_T": 0.058, "site_moments_μB": {"Cr1": -2.36, "Cr2": 2.37, "Cr3": 2.36, "Cr4": -2.37, "Cr5": 2.36, "Cr6": -2.36, "Cr7": 2.37}, "list_of_orders": [{"order": "spins opposed in all of the Cr1–Cr5 pairs at 3.89 Å, all of the Cr3–Cr6 pairs at 3.89 Å, all of the Cr1–Cr2 pairs at 3.90 Å, all of the Cr5–Cr6 pairs at 3.92 Å, all of the Cr4–Cr7 pairs at 3.92 Å and all of the Cr2–Cr7 pairs at 5.60 Å", "energy_meV_per_magnetic_atom": -48}, {"order": "the ground state's order (spins opposed in all of the Cr1–Cr5 pairs at 3.89 Å, all of the Cr3–Cr6 pairs at 3.89 Å, all of the Cr1–Cr2 pairs at 3.90 Å, all of the Cr5–Cr6 pairs at 3.92 Å, all of the Cr4–Cr7 pairs at 3.92 Å and none of the Cr2–Cr7 pairs at 5.60 Å)", "energy_meV_per_magnetic_atom": -47}, {"order": "spins opposed in all of the Cr1–Cr5 pairs at 3.89 Å, all of the Cr3–Cr6 pairs at 3.89 Å, all of the Cr1–Cr2 pairs at 3.90 Å, all of the Cr5–Cr6 pairs at 3.92 Å, none of the Cr4–Cr7 pairs at 3.92 Å and all of the Cr2–Cr7 pairs at 5.60 Å", "energy_meV_per_magnetic_atom": -42}, {"order": "parallel spins", "energy_meV_per_magnetic_atom": 0}]}, "ground_state": {"method": "r²SCAN+U", "program": "dft", "energy_above_hull_meV_per_atom": 8}, "notes_on_the_results": {"notes": ["By their coarse meshes of k-points, the list's energies can be several meV off.", "The crystal's relaxation moved far from the starting structure.", "The magnetic order is undecided, since the lowest states are too close to rank with confidence. One of them has opposed spins and no net moment, and the values are for another. Spins are opposed in all of the Cr3–Cr6 pairs at 3.88 Å and in all of the Cr1–Cr5 pairs at 3.88 Å. The pairs that O bridges at over 140° are Cr–O–Cr at 3.91 Å (157 to 166°), all opposed.", "No state is clearly lower than this one, of those found from 51 collinear starts. The list's distances and energies, per Cr, are from rougher runs with fewer k-points, on the structure relaxed from parallel spins. With the two compared states relaxed and with the full k-points, this state lies 51 meV per Cr below parallel spins. The list leaves out further states, from −42 up."]}}